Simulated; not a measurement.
{"fragment": "CH3CH(CH3)NC(CH3)NC(CH)CH3", "formula": "C8H14N2", "face": "NiAl(110)", "about": "Part of a network of reactions for the thermal atomic layer deposition of NiAl on itself. The slab was cut from the crystal at rev-vdW-DF2's lattice (a = 2.881 Å), and is 6.2 Å thick, with its lowest 50% of atoms held and Al and Ni outermost. In rev-vdW-DF2 it had the lowest surface energy of 8 endings of 5 low-index faces that aren't polar, each in its smallest cell, at chemical potentials midway between those of the film's equilibria with its two neighbouring solids. In rev-vdW-DF2's tests of this slab with Cl, CO and an adatom, a finer k-mesh than the energies' moved an energy of adsorption by up to 0.02 eV (1.2%), a wider cell (where the site was the same) by 0.01 eV (1.1%), and more held layers by 0.04 eV (2.9%), where the percentages are of those energies' mean size.", "method": "Plane-wave PAW DFT. rev-vdW-DF2 made the structures and vibrations, from starts that learned potentials proposed, and r²SCAN+rVV10, optB88-vdW and RPBE are single points on those structures. optB88-vdW is close kin to rev-vdW-DF2, so their agreement shows little, and RPBE has no dispersion, so it binds large fragments too weakly. A star marks what is adsorbed. Each fragment is alone in its cell on a clean face, where a film that grows is crowded and rough. Energies are electronic, with no zero-point energy unless they say so. The slab is Al56Ni56, with its lowest 56 atoms held, in a cell of 1.64 nm² by 25 Å, with a dipole correction. Its k-mesh is 2×2 shifted for structures and 3×3 for energies, which are extrapolated from a Gaussian smearing of 0.2 eV. Each energy had a search for lower electronic states. rev-vdW-DF2's also tested for a magnet, and the other methods have spin only where it found one. Free molecules and solids were relaxed in rev-vdW-DF2 too, in cells and meshes of their own, and each method has one cutoff for them and the slab. Atoms count as bonded within 1.22 times the sum of their covalent radii plus 0.1 Å, and hollows of different stacking aren't told apart. Wavenumbers are with the slab held still, so by the reduced mass the stretch of a bond to one of its atoms is too low, by up to about half where that atom is much the lighter.", "search": "The learned potential PET-MAD relaxed 112 starts, which were made by docking it at random sites. It then tried 96 changes to the lowest. Another learned potential relaxed 144 more starts. DFT relaxed 4 of the proposed structures.", "known_errors": ["Against 9 binding energies of H, O and small molecules on Ru, Rh and Ir, derived from measurements, the mean absolute error was 0.33 eV (29% of the mean size) in rev-vdW-DF2, 0.49 (43%) in r²SCAN+rVV10, 0.33 (29%) in optB88-vdW and 0.29 (25%) in RPBE. In rev-vdW-DF2, all of them were too strong. RPBE's error is mostly that of NH₃ and two alkanes, which it binds too weakly or not at all. In rev-vdW-DF2, 7 differences between them of over 0.2 eV (0.61 on average) were 25% off, and 100% had the right sign. So rev-vdW-DF2 missed our pass mark (0.2 eV and 25%, with differences under 50% off and 85% right in sign). Trends between faces are barely tested. No measured case had a halogen, a precursor or a large ligand, or was on Mo or a compound.", "A random 75 early fragments were searched again, about three times as hard and from another seed. In rev-vdW-DF2 that found a state over 0.1 eV lower (3% of a mean formation energy) in 6 of them, by at most 0.8 eV. The larger ones among them had had about 50 to 65 starts on PET-MAD, where later ones have 112."], "first_starts_that_became_something_else_on_PET-MAD": {"cyclo[C(CH3)CHN(CH(CH3)2)C(CH3)N]*": 3, "cyclo[C(CH3)(NCH(CH3)2)CHC(CH3)N]*": 1}, "formation_energy_eV": {"reaction": "8 CH4(g) + 2 NH3(g) → CH3CH(CH3)NC(CH3)NC(CH)CH3* + 12 H2(g)", "rev-vdW-DF2": 6.53, "r²SCAN+rVV10": 7.36, "optB88-vdW": 6.34, "RPBE": 9.96, "range": "3.62 eV, 48% of their mean size (1.02 eV without RPBE)", "signs": "agree"}, "in_rev-vdW-DF2": {"bonded": "C to 1 Al and 1 Ni; C to 1 Ni; N to 1 Al and 1 Ni; N to 1 Al", "bonds_to_the_slab_Å": {"C1–Al(s)": [2.0], "C1–Ni(s)": [2.08], "C3–Ni(s)": [2.18], "N8–Al(s)": [1.99], "N8–Ni(s)": [2.13], "N14–Al(s)": [1.97]}, "own_bonds_Å": {"C1–C3": 1.4, "C3–C4": 1.52, "C3–N8": 1.47, "N8–C9": 1.38, "C9–C10": 1.5, "C9–N14": 1.31, "N14–C15": 1.48, "C15–C17": 1.53, "C15–C21": 1.53}, "bader_charge_e": -1.75, "bader_charges_e": {"C1": -0.76, "C3": 0.17, "C4": 0.01, "N8": -1.32, "C9": 0.98, "C10": 0.02, "N14": -1.36, "C15": 0.32, "C17": 0.02, "C21": 0.01}, "work_function_eV": {"clean": 4.87, "with_it": 3.93}, "d_band_centre_of_the_bonded_atoms_when_clean_eV": -1.54, "largest_move_of_a_slab_atom_Å": 0.18, "poses_and_their_eV_above_it_on_the_structures_mesh": [["C to 1 Al and 1 Ni; C to 1 Ni; N to 1 Al and 1 Ni; N to 1 Al", 0.0], ["C to 1 Al and 1 Ni; C to 1 Ni; N to 1 Al and 1 Ni; N to 1 Al", 0.07], ["C to 1 Al and 1 Ni; N to 1 Al and 1 Ni (×2); C to 1 Ni", 0.37]], "structure_Å": "C1 0.00 0.00 1.52; H2 -0.38 -0.84 2.13; C3 -0.59 1.23 1.84; C4 -1.69 1.33 2.88; H5 -1.30 1.17 3.90; H6 -2.19 2.31 2.85; H7 -2.45 0.56 2.70; N8 0.07 2.48 1.45; C9 0.68 3.27 2.41; C10 0.85 2.73 3.80; H11 -0.05 2.89 4.41; H12 1.02 1.64 3.73; H13 1.70 3.20 4.30; N14 1.13 4.44 2.02; C15 1.60 5.52 2.92; H16 1.70 6.39 2.23; C17 0.54 5.93 3.95; H18 0.84 6.88 4.42; H19 -0.43 6.08 3.46; H20 0.41 5.19 4.75; C21 2.99 5.30 3.52; H22 3.68 4.90 2.76; H23 3.00 4.61 4.38; H24 3.39 6.26 3.87; Al(s) 1.36 -0.33 0.10; Ni(s) -1.20 0.49 -0.11; Al(s) -1.10 3.12 -0.02; Ni(s) 1.38 2.25 -0.22; Al(s) 1.29 4.81 0.09"}, "run_times": ["a search for a fragment's poses with the learned potential PET-MAD (136 atoms): 1,112 s on 16 vCPUs (AMD EPYC).", "relaxations with a learned potential, and not DFT (136 atoms): 33 s on one shared H100.", "rev-vdW-DF2 relaxation of a slab, 5 runs (112 to 136 atoms): 39 to 633 s each on 16 vCPUs (AMD EPYC, Intel Xeon).", "rev-vdW-DF2 single point on a slab, with a search for lower electronic states, 3 runs (112 to 136 atoms): 30 to 340 s each on 16 vCPUs (AMD EPYC).", "r²SCAN+rVV10 single point on a slab, with a search for lower electronic states, 2 runs (112 to 136 atoms): 181 to 225 s each on 16 vCPUs (AMD EPYC).", "optB88-vdW single point on a slab, with a search for lower electronic states, 2 runs (112 to 136 atoms): 49 to 542 s each on 16 vCPUs (AMD EPYC, Intel Xeon).", "RPBE single point on a slab, with a search for lower electronic states, 2 runs (112 to 136 atoms): 39 to 63 s each on 16 vCPUs (AMD EPYC).", "rev-vdW-DF2 force constants of an adsorbate by finite differences in the DFT code, 4 runs (136 atoms): 805 to 1,290 s each on 16 vCPUs (AMD EPYC)."]}